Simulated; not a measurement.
{"formula": "Mg3Ag4Ga2", "space_group": "C2/m", "property": "relaxed structure and formation energy", "method": {"name": "r²SCAN", "program": "dft", "known_error": "On alloys and other crystals with few anions or none in our tests, it missed measured formation enthalpies by 0.05 eV per atom and volumes by 1.5% on average. Its competing phases and elements may have used any of our builds. Put on one zero, their energies agreed within 0.13 meV per atom in nine of ten, but about one magnetic run in fifty ended in another state."}, "notes": ["The hull is built from a list of measured and predicted phases of these elements, in the same method. Most of those were relaxed by a learned potential and then loosely by DFT, which in a few left the potential's cell as it was.", "In our tests the cohesive energies of 22 transition metals missed by 0.4 eV per atom on average, and a compound carries its elements' errors in proportion.", "The states at the Fermi level are averaged over about 0.1 eV.", "A label such as Mg1 counts that element's sites, in the structure's order.", "The formation energy is relative to hcp Mg, fcc Ag and α-Ga."], "caution": "Some of these results are doubtful; see the notes after them.", "structure": {"cell": {"a": 8.552, "b": 4.422, "c": 8.52, "beta": 92.02}, "sites": [["Mg", "2a", 0, 0, 0], ["Mg", "4i", 0.3728, 0, 0.2311], ["Ag", "4i", 0.0537, 0, 0.3347], ["Ag", "4i", 0.3156, 0, 0.8955], ["Ga", "4i", 0.2564, 0, 0.5881]], "relaxed_in": "r²SCAN", "before_relaxation": {"source": "a calculated one from the Alexandria database", "space_group": "C2/m", "cell": {"a": 8.179, "b": 4.745, "c": 8.49, "beta": 92.63}, "sites": [["Mg", "2a", 0, 0, 0], ["Mg", "4i", 0.3501, 0, 0.2283], ["Ag", "4i", 0.0228, 0, 0.3327], ["Ag", "4i", 0.3244, 0, 0.8898], ["Ga", "4i", 0.3148, 0, 0.5678]]}}, "values": {"formation_energy_eV_per_atom": -0.129, "energy_above_hull_meV_per_atom": 27, "cohesive_energy_eV_per_atom": 2.61, "band_gap_eV": 0.0, "states_at_fermi_level_per_eV_per_atom": 0.23, "unenhanced_sommerfeld_coefficient_mJ_per_K2_per_mol_of_atoms": 0.55, "density_g_per_cm3": 6.64, "volume_Å3_per_atom": 17.89, "magnetic_order": "none", "dimensions_of_bonding": 3, "is_polar": false, "nearest_neighbours_Å": {"Ag–Ga": 2.65, "Mg–Ag": 2.82}, "neighbours": {"Mg1": "8 Ag (4 at 2.84 and 4 at 2.87 Å) and 4 Mg at 3.18 Å [cuboctahedron]", "Mg2": "7 Ag at 2.82 to 2.92 Å, 3 Ga (2 at 2.93 and 1 at 3.23 Å) and 2 Mg at 3.18 Å", "Ag1": "4 Ga (1 at 2.72, 1 at 2.75 and 2 at 2.81 Å), 4 Mg (2 at 2.82, 1 at 2.87 and 1 at 2.90 Å) and 3 Ag (1 at 2.99 and 2 at 3.18 Å)", "Ag2": "1 Ga at 2.65 Å, 7 Mg at 2.84 to 2.92 Å and 4 Ag (2 at 3.08 and 2 at 3.18 Å)", "Ga": "5 Ag at 2.65 to 2.81 Å, 2 Ga at 2.67 Å and 3 Mg (2 at 2.93 and 1 at 3.23 Å)"}, "lowest_mixture_of_other_formulas": [{"formula": "MgAgGa", "space_group": "P-62m", "share_of_atoms": 0.667, "formation_energy_eV_per_atom": -0.156, "structure_is_by_analogy": true}, {"formula": "MgAg3", "space_group": "Cmcm", "share_of_atoms": 0.222, "formation_energy_eV_per_atom": -0.13, "structure_is_by_analogy": true}, {"formula": "MgAg", "space_group": "Pm-3m", "share_of_atoms": 0.111, "formation_energy_eV_per_atom": -0.211, "structure_is_from": "the Materials Project"}], "energy_above_that_mixture_meV_per_atom": 27}, "notes_on_the_results": {"notes": ["DFT reaches this structure both by itself and after a learned potential has taken the relaxation's first steps. No distortion of lower symmetry was looked for, except any that an order of spins or orbitals brings, so the crystal may be unstable against one.", "The crystal's relaxation moved far from the starting structure.", "Another structure of this formula, one from Alexandria in space group C2/m too, lies 5 meV per atom above the crystal, which counts as a tie, and has nearly the same volume.", "No lower state came from starting with parallel spins."]}, "run_times": {"relaxation_and_ground_state": ["The learned potential PET-MAD, first guess at the structure, which DFT may not use (9 atoms): 11 s on 4 vCPUs (AMD EPYC).", "r²SCAN single point, 5 runs (9 atoms): from 10 s (64 k-points, spin-polarised) to 20 s (192 k-points, spin-polarised, light settings) on 4 vCPUs (AMD EPYC), summing to 68 s.", "r²SCAN single point (9 atoms, 576 k-points): 12 s on 16 vCPUs (AMD EPYC).", "r²SCAN relaxation, 5 runs (9 atoms): from 7 s (96 k-points, 5 steps) to 25 s (256 k-points, 16 steps) on 16 vCPUs (AMD EPYC), summing to 66 s.", "r²SCAN single point with band energies (9 atoms, 300 k-points, bands at 368 k-points): 17 s on 16 vCPUs (AMD EPYC).", "Together these used 31 vCPU-minutes."]}}